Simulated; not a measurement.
{"formula": "Ti5FeSb2", "space_group": "I4/mcm", "property": "electric field gradients and quadrupole couplings", "method": {"name": "r²SCAN", "program": "dft", "known_error": "In our tests on 74 crystals, none a known magnet or with a U, 83 quadrupole couplings lay typically 10% from the measured ones, but small ones can be far off, and in four salts with nearly degenerate d orbitals Fe's Mössbauer splittings were mostly 1.6 to 3 times too large."}, "notes": ["The gradients are for atoms at rest. Vzz is the tensor's principal value of largest size. A coupling is the size of eQVzz/h, for the isotope's tabulated quadrupole moment Q (Stone, IAEA, INDC(NDS)-0833, 2021). A site's number counts its element's sites in the structure's order.", "Spin–orbit coupling is left out, which can move the gradients at and beside Sb. In our tests it moved some heavy elements' by next to nothing, and Bi's in Bi₂Se₃ by over half.", "The gradients are those of the magnetic state, whose order, uneven filling of the orbitals or slight distortion can give a site a gradient or an asymmetry that the structure's symmetry forbids. Where it makes a site's atoms differ, the largest is given. An NQR line leaves out the hyperfine field of that order, which would split it.", "The remaining notes are on the crystal's structure and ground state.", "r²SCAN puts the magnetic metals Cr, Fe and Co too low in energy beside many of their compounds, so one that has been made can seem unstable, most of all where that element is among its competing phases.", "r²SCAN can give a metal moments that are too large, or that the real one lacks, and can choose the wrong order."], "caution": "Some of these results are doubtful; see the notes after them.", "values": {"sites": {"Ti1": {"Vzz_1e21_V_per_m2": -1.12, "asymmetry": 0.0, "isotope": "49Ti", "quadrupole_coupling_size_MHz": 6.71, "highest_NQR_line_MHz": 1.44}, "Ti2": {"Vzz_1e21_V_per_m2": 1.9, "asymmetry": 0.8, "isotope": "49Ti", "quadrupole_coupling_size_MHz": 11.3, "highest_NQR_line_MHz": 2.26}, "Fe": {"Vzz_1e21_V_per_m2": 0.07, "asymmetry": 0.0}, "Sb": {"Vzz_1e21_V_per_m2": 12.7, "asymmetry": 0.93, "Vzz_axis": "along c", "isotope": "121Sb", "quadrupole_coupling_size_MHz": 167, "highest_NQR_line_MHz": 44.7}}}, "structure": {"cell": {"a": 10.438, "c": 5.104}, "sites": [["Ti", "4b", 0, 0.5, 0.25], ["Ti", "16k", 0.0725, 0.2064, 0], ["Fe", "4a", 0, 0, 0.25], ["Sb", "8h", 0.1636, 0.6636, 0]], "relaxed_in": "r²SCAN", "starting_structure": "a calculated one from the Materials Project"}, "ground_state": {"method": "r²SCAN", "program": "dft", "energy_above_hull_meV_per_atom": 31, "magnetic_order": "ferromagnetic", "kind_of_order_is_decided_in_this_method": false}, "notes_on_the_results": {"notes": ["By Löwdin's projections, Sb's p orbital along the axis of Vzz holds 1.28 electrons, and the two across it 1.32 each on average. These counts move charge from anions to cations, so they compare only between sites with like neighbours, and to about 0.03 electron. In our tests an imbalance of under 0.2 electron followed the gradient poorly.", "At Ti1, Ti2 and Fe, a coarser mesh of k-points may change the gradient by up to a quarter, or by 0.04 × 10²¹ V/m² where it is small.", "Where the asymmetry is near 1, Vzz's sign and axis say little.", "The remaining notes are on the crystal's structure and ground state.", "The magnetic order is undecided, since the lowest states are too close to rank with confidence."]}, "run_times": {"this_property": ["r²SCAN single point with electric field gradients, 2 runs (16 atoms, spin-polarised): 50 s (320 k-points) and 75 s (648 k-points) on 16 vCPUs (AMD EPYC).", "r²SCAN single point (16 atoms, 320 k-points, spin-polarised): 46 s on 16 vCPUs (AMD EPYC).", "Together these used 46 vCPU-minutes."]}}